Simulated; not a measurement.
{"formula": "BaV13O18", "space_group": "P1", "property": "band gap and magnetic moments under pressure", "method": {"name": "r²SCAN+U (U = 1 eV on V), from cells of slightly less and more volume with the shape and atoms relaxed, at 0 K", "program": "dft", "known_error": "In our tests of r²SCAN on nine mostly stiff crystals without moments, the gap's dE/d ln V was on average 1.0 eV from the measured one and its dE/dP 7 meV per GPa, though a soft crystal's error per GPa can be many times that, and those tests say nothing of a magnet's slopes."}, "notes": ["The remaining notes are on the crystal's structure and ground state.", "In our tests on oxides, the gap in r²SCAN with a U missed measured ones by 0.5 eV on average, and was about as often too wide as too narrow.", "r²SCAN+U can choose the wrong magnetic order, or give one to a crystal that really has none."], "caution": "Some of these results are doubtful; see the notes after them.", "values": {"gap_slope_with_pressure_meV_per_GPa": 2.1, "gap_slope_with_log_volume_eV": -0.33, "least_direct_gap_slope_with_log_volume_eV": -0.35, "log_moment_slope_with_log_volume": 0.36, "hydrostatic_bulk_modulus_GPa": 155}, "structure": {"cell": {"a": 7.229, "b": 7.701, "c": 7.815, "alpha": 111.2, "beta": 107.12, "gamma": 107.51}, "sites": [["Ba", "1a", 0.0013, -0.0004, -0.0065], ["V", "1a", 0.0845, 0.1961, 0.51], ["V", "1a", 0.1173, 0.6837, 0.1888], ["V", "1a", 0.2285, 0.637, 0.5716], ["V", "1a", 0.3427, 0.5753, 0.9411], ["V", "1a", 0.3988, 0.0536, 0.6295], ["V", "1a", 0.4435, 0.5144, 0.3136], ["V", "1a", 0.5091, 0.0128, 0.9999], ["V", "1a", 0.5729, 0.4906, 0.6805], ["V", "1a", 0.6104, 0.9571, 0.3686], ["V", "1a", 0.6592, 0.4191, 0.0528], ["V", "1a", 0.7688, 0.3697, 0.4241], ["V", "1a", 0.8894, 0.3271, 0.8091], ["V", "1a", 0.9351, 0.8123, 0.4885], ["O", "1a", 0.0629, 0.4596, 0.6734], ["O", "1a", 0.1131, 0.9462, 0.3636], ["O", "1a", 0.1755, 0.4349, 0.0534], ["O", "1a", 0.2197, 0.8963, 0.7361], ["O", "1a", 0.2742, 0.385, 0.4345], ["O", "1a", 0.3358, 0.8364, 0.0984], ["O", "1a", 0.3885, 0.336, 0.7829], ["O", "1a", 0.3991, 0.7746, 0.441], ["O", "1a", 0.4836, 0.2676, 0.1668], ["O", "1a", 0.5024, 0.7275, 0.8227], ["O", "1a", 0.6085, 0.2255, 0.5474], ["O", "1a", 0.6233, 0.6821, 0.221], ["O", "1a", 0.6854, 0.1609, 0.894], ["O", "1a", 0.737, 0.6357, 0.5698], ["O", "1a", 0.7874, 0.1029, 0.2658], ["O", "1a", 0.8344, 0.5765, 0.9442], ["O", "1a", 0.9015, 0.0694, 0.6247], ["O", "1a", 0.9487, 0.5416, 0.3243]], "relaxed_in": "r²SCAN+U (U = 1 eV on V)", "starting_structure": "a calculated one from the Materials Project"}, "ground_state": {"method": "r²SCAN+U", "program": "dft", "energy_above_hull_meV_per_atom": 2, "band_gap_eV": 0.47, "magnetic_order": "antiferromagnetic"}, "notes_on_the_results": {"notes": ["With 2% less and more volume (steps of 0.02 in ln V), and the shape and atoms relaxed, in the same magnetic order, the pressure changes by +3.24 and −2.97 GPa, which is a bulk modulus of 155 GPa. Each 1% of volume changes a by 0.36%, b by 0.33% and c by 0.33%, and the angles too.", "The r²SCAN+U gap changes by +6 meV when squeezed and by −7 meV when stretched, so dE/d ln V is −0.33 eV and dE/dP is 2.1 meV per GPa.", "The least direct gap changes by +7 meV when squeezed and by −7 meV when stretched, so its dE/d ln V is −0.35 eV and its dE/dP is 2.3 meV per GPa.", "The integral of the spin density's size, which is 0.92 μB per atom, changes by −0.74% when squeezed and by +0.69% when stretched, so d ln m/d ln V is 0.36.", "A slope of under 1 eV in the volume is within the method's error, so even its sign is unsure."]}, "run_times": {"this_property": ["r²SCAN+U relaxation in a fixed cell, 9 runs (64 atoms, 75 k-points, spin-polarised): from 83 min (3 steps) to 3.7 h (10 steps) on 16 vCPUs (AMD EPYC), summing to 24 h.", "r²SCAN+U single point with band energies, 3 runs (64 atoms, 75 k-points, bands at 38 k-points, spin-polarised): 3.3 to 5.7 min each on 16 vCPUs (AMD EPYC), summing to 14 min.", "Together these used 390 vCPU-hours."]}}